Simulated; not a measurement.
{"formula": "Ca2Ga3Al", "space_group": "Cm", "property": "optical response and colour of a metal", "method": {"name": "r²SCAN", "program": "dft", "known_error": "In our tests on 21 metals, its reflectance near 633 nm missed the measured one by 4 percentage points in the median, but by 19 to 28 in copper, TiN and AuAl₂, and in an earlier test by 38 in VN."}, "notes": ["The spectrum is that of independent particles, without local fields or spin–orbit coupling. The free electrons' damping isn't calculated, but taken as 0.1 eV. The transitions between bands are smeared by 0.1 eV, and their lifetimes, which would smooth peaks and dips, are left out.", "A reflectance is a flat surface's at normal incidence, and the colour is that of its mirror reflection in daylight. They and ε are means over polarisations. The film is free-standing and has that mean ε, and the sunlight is AM1.5G. The sphere is far smaller than the wavelength, and a value for a range is a mean over photon energy.", "The lowest plasmon is taken as the first energy at which ε₁ rises through zero with an ε₂ under 2, or under 5 if that zero is sharp. The strongest peak of energy loss can lie far higher. Over 8 eV ε₁ often grazes zero, so the plasmon can be many eV wide, and another zero could have counted. Its energy hasn't been tested against measurement."], "values": {"unscreened_plasma_energy_of_free_electrons_eV": 3.27, "least_unscreened_plasma_energy_over_polarisations_eV": 2.73, "polarisation_of_plasmon_and_onset": "in the direction in which the crystal conducts best", "lowest_plasmon_eV": 13.16, "interband_onset_eV": null, "reflectance_percent": {"450 nm": 63, "550 nm": 58, "633 nm": 55, "650 nm": 55}, "permittivity_at_633_nm": {"ε1": 9.4, "ε2": 28}, "interband_ε2": {"0.5 eV": 26, "0.75 eV": 28, "1 eV": 28, "1.25 eV": 26, "1.5 eV": 27, "2 eV": 29, "3 eV": 19, "5 eV": 4.5}, "colour_CIELAB": {"L*": 81, "a*": -2, "b*": -4, "C*": 4}, "sunlight_absorbed_by_an_opaque_piece_percent": 43, "daylight_through_a_10_nm_film_percent": 14, "width_of_hyperbolic_range_eV": 0.0, "absorption_of_a_small_sphere_in_water_um2_per_um3": {"400 to 700 nm": 10, "700 to 1350 nm": 4.1}, "mean_interband_ε2_from_800_to_2500_nm": 27}, "structure": {"cell": {"a": 10.563, "b": 4.519, "c": 7.383, "beta": 133.57}, "sites": [["Ca", "2a", 0, 0, 0], ["Ca", "2a", 0.0891, 0, 0.5922], ["Ga", "2a", 0.3829, 0, 0.5775], ["Ga", "2a", 0.3837, 0, 0.1968], ["Ga", "2a", 0.7051, 0, 0.0194], ["Al", "2a", 0.7067, 0, 0.3945]], "relaxed_in": "r²SCAN", "starting_structure": "a calculated one from the Alexandria database"}, "ground_state": {"method": "r²SCAN", "program": "dft", "energy_above_hull_meV_per_atom": 17, "magnetic_order": "none"}, "notes_on_the_results": {"notes": ["The free electrons' plasma energy is 3.27 eV (3.6 along b, 3.4 nearly perpendicular to the bc plane and 2.7 at 7° from c). The plasmon is given for light polarised in the direction in which the crystal conducts best. That polarisation's ε₁ first rises through zero at 0.77 eV, but with an ε₂ of 29 that is too damped to count as a plasmon. The lowest zero that is sharp, or has little loss, is the plasmon at 13.16 eV.", "Up to 8 eV, the mean ε₂ of the transitions between bands has a local peak of 31 at 2.3 eV. For light polarised in the direction in which the crystal conducts best, the ε₂ of the transitions between bands is already over 1 at 0.3 eV, the lowest energy that is looked at, so no onset is given. A clear window, in which it stays under 1 just above the plasmon, is looked for only where the plasmon lies under 5 eV.", "At 633 nm, depending on the polarisation, the reflectance runs from 52 to 58%, a contrast of 5 points by the unrounded values.", "The absorption of a small sphere of it in water has no strong, clear peak between 0.5 and 5 eV, but rises to 112 μm² per μm³ by 5 eV. The sphere's plasmon needs ε₁ near −3.5 and a small ε₂.", "From 0.43 eV to 0.76 eV, ε₁ is negative for one polarisation and positive for another, and that is the widest of several such stretches. But to count as hyperbolic it has to be larger in size than ε₂ in both, and no such range is 0.05 eV wide. Within that stretch it comes nearest at 0.52 eV, where ε is −27 + 47i along b and 12 + 19i at 11° from c."]}, "run_times": {"this_property": ["r²SCAN single point with independent-particle optics (6 atoms, 500 k-points, 250-point k-mesh for the optics, 79 bands, k·p interpolation between the k-points): 92 s on 4 vCPUs (AMD EPYC)."]}}